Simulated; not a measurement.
{"formula": "Ag2CdGeS4", "space_group": "I-42m", "property": "phonon spectrum", "method": {"name": "harmonic phonons by finite displacements in r²SCAN", "program": "The DFT code for the forces and phonopy 4.13 for the interpolation, with our own scripts for the force constants and sums", "known_error": "In our tests of r²SCAN on insulators without moments, the highest optical frequency at Γ, without any longitudinal shift, was typically 1.3% from the measured one (91 crystals) and the entropy at 298 K 1.2% (62), with nine in ten within about 6 and 4%, but one soft polar mode was 30% too low."}, "notes": ["The force constants are from frozen waves at 4 distinct wavevectors, on a superlattice that is at least 11 Å across.", "The LO–TO splitting is from Born charges and ε∞ found by perturbation theory with r²SCAN.", "The optical frequencies at Γ are without the shift of the longitudinal modes.", "The sums over the modes are given whether or not the crystal survives to each temperature, and leave out anharmonicity and thermal expansion.", "An instability between the calculated wavevectors could be missed, as could a weak one to a uniform strain.", "The Debye temperature is that of a Debye spectrum with the same mean frequency, and can lie far from the usual one, which rests on the sound waves.", "The dispersion's lines are in the reciprocal axes of the conventional cell, and run from Γ up to the wave that doubles the primitive cell. A point with * is interpolated, which is least sure for the lowest branches, and can make a real mode imaginary. At ζ = 0 the longitudinal modes have their shift for that direction.", "Wavevectors q are in the reciprocal axes of the conventional cell.", "The remaining notes are on the crystal's structure and ground state.", "r²SCAN puts Cu's and Ag's filled d levels too high, so such a compound's gap is typically 0.6 to 1.1 eV too narrow, and can close."], "values": {"has_imaginary_modes": false, "highest_frequency_cm-1": 394, "optical_frequencies_at_gamma_cm-1": [35, 35, 49, 60, 60, 75, 136, 139, 139, 215, 215, 229, 247, 247, 271, 271, 276, 349, 354, 354, 372], "highest_longitudinal_frequency_at_gamma_cm-1": 392, "frequencies_at_zone_boundary_cm-1": {"q = (1/2, 1/2, 0)": [25, 35, 41, 42, 45, 54, 54, 67, 96, 138, 145, 155, 192, 216, 231, 233, 260, 269, 270, 277, 351, 362, 362, 378], "q = (1/2, 0, 1/2)": [26, 31, 38, 44, 52, 59, 75, 82, 102, 133, 134, 140, 214, 216, 236, 238, 246, 260, 274, 283, 346, 363, 368, 378], "q = (0, 0, 1)": [29, 30, 30, 40, 40, 60, 60, 65, 94, 123, 148, 148, 217, 217, 243, 244, 244, 260, 272, 275, 348, 356, 356, 394]}, "dispersion_cm-1": {"(ζ, 0, 0)": {"ζ = 0": [0, 0, 0, 35, 35, 49, 60, 60, 75, 136, 139, 148, 215, 222, 229, 247, 259, 271, 271, 276, 349, 354, 372, 381], "ζ = 1/4*": [23, 28, 39, 40, 46, 55, 64, 66, 78, 134, 141, 144, 216, 222, 225, 238, 256, 267, 276, 278, 348, 358, 369, 381], "ζ = 1/2*": [25, 30, 41, 45, 48, 62, 74, 83, 100, 133, 135, 140, 211, 219, 235, 239, 245, 260, 274, 282, 347, 363, 369, 378], "ζ = 3/4*": [26, 28, 35, 47, 47, 63, 68, 71, 96, 125, 145, 147, 214, 224, 229, 245, 248, 257, 271, 280, 346, 358, 366, 384], "ζ = 1": [29, 30, 30, 40, 40, 60, 60, 65, 94, 123, 148, 148, 217, 217, 243, 244, 244, 260, 272, 275, 348, 356, 356, 394]}, "(ζ, ζ, 0)": {"ζ = 0": [0, 0, 0, 35, 35, 49, 60, 60, 75, 136, 139, 148, 215, 222, 229, 247, 259, 271, 271, 276, 349, 354, 372, 381], "ζ = 1/8*": [17, 25, 34, 36, 46, 47, 59, 64, 76, 135, 142, 144, 213, 224, 226, 247, 251, 269, 275, 279, 348, 356, 370, 381], "ζ = 1/4*": [27, 40, 40, 43, 46, 53, 57, 78, 87, 132, 137, 148, 207, 222, 226, 242, 250, 268, 273, 282, 348, 359, 367, 380], "ζ = 3/8*": [28, 36, 41, 42, 51, 55, 57, 70, 94, 136, 139, 153, 197, 218, 229, 234, 258, 269, 270, 280, 350, 361, 364, 379], "ζ = 1/2": [25, 35, 41, 42, 45, 54, 54, 67, 96, 138, 145, 155, 192, 216, 231, 233, 260, 269, 270, 277, 351, 362, 362, 378]}, "(0, 0, ζ)": {"ζ = 0": [0, 0, 0, 35, 35, 49, 60, 60, 75, 139, 139, 141, 215, 215, 229, 247, 247, 271, 276, 280, 349, 354, 354, 392], "ζ = 1/4*": [13, 13, 28, 35, 35, 47, 60, 60, 75, 140, 141, 141, 215, 215, 231, 247, 247, 270, 275, 280, 349, 354, 354, 392], "ζ = 1/2*": [23, 23, 37, 37, 40, 52, 59, 59, 76, 135, 144, 144, 216, 216, 235, 246, 246, 267, 274, 278, 348, 355, 355, 393], "ζ = 3/4*": [28, 28, 32, 39, 39, 60, 60, 64, 85, 128, 147, 147, 217, 217, 241, 244, 244, 263, 273, 276, 348, 355, 355, 394], "ζ = 1": [29, 30, 30, 40, 40, 60, 60, 65, 94, 123, 148, 148, 217, 217, 243, 244, 244, 260, 272, 275, 348, 356, 356, 394]}}, "density_of_states": {"bin_width_cm-1": 20, "percent_of_modes": [0, 12, 13, 9, 4, 0, 6, 7, 0, 1, 6, 9, 6, 9, 3, 0, 0, 6, 9, 2]}, "mean_frequency_cm-1": 180, "mean_frequency_by_element_cm-1": {"Ag": 67, "Cd": 92, "Ge": 203, "S": 252}, "debye_temperature_of_the_mean_frequency_K": 345, "widest_gap_cm-1": 63, "branch_groups": [{"branches": 9, "range_cm-1": [0, 102], "kinetic_energy_percent": {"Ag": 57, "Cd": 26, "S": 11}}, {"branches": 3, "range_cm-1": [123, 155], "kinetic_energy_percent": {"Ge": 45, "S": 26, "Ag": 17, "Cd": 11}}, {"branches": 8, "range_cm-1": [192, 283], "kinetic_energy_percent": {"S": 89}}, {"branches": 4, "range_cm-1": [346, 394], "kinetic_energy_percent": {"S": 77, "Ge": 23}}], "zero_point_energy_meV_per_atom": 33.4, "vibrational_free_energy_meV_per_atom": {"50 K": 32, "100 K": 26, "200 K": 3, "298 K": -31, "600 K": -176, "1000 K": -427}, "vibrational_entropy_J_per_K_mol_atoms": {"50 K": 7.5, "100 K": 15.7, "200 K": 28.3, "298 K": 37.1, "600 K": 53.8, "1000 K": 66.3}, "isochoric_heat_capacity_J_per_K_mol_atoms": {"50 K": 9.0, "100 K": 15.0, "200 K": 21.0, "298 K": 22.9, "600 K": 24.4, "1000 K": 24.7}, "isochoric_specific_heat_at_298_K_J_per_g_K": 0.347, "mean_on_site_force_constant_N_per_m": {"Ag": 46, "Cd": 84, "Ge": 237, "S": 135}, "rms_displacement_along_one_axis_at_298_K_Å": {"Ag": 0.195, "Cd": 0.142, "Ge": 0.103, "S": 0.13}, "rms_displacement_along_one_axis_at_0_K_Å": {"Ag": 0.058, "Cd": 0.048, "Ge": 0.042, "S": 0.055}, "rms_displacement_by_axis_at_298_K_Å": {"Ag": {"c": 0.169, "perpendicular to c": 0.207}, "Cd": {"c": 0.157, "perpendicular to c": 0.134}, "Ge": {"c": 0.105, "perpendicular to c": 0.102}, "S": {"c": 0.125, "perpendicular to c": 0.132}}}, "structure": {"cell": {"a": 5.607, "c": 11.712}, "sites": [["Ag", "4d", 0, 0.5, 0.25], ["Cd", "2a", 0, 0, 0], ["Ge", "2b", 0, 0, 0.5], ["S", "8i", 0.2248, 0.2248, 0.3848]], "relaxed_in": "r²SCAN", "starting_structure": "a calculated one from the Alexandria database"}, "ground_state": {"method": "r²SCAN", "program": "dft", "energy_above_hull_meV_per_atom": 15, "magnetic_order": "none"}, "notes_on_the_results": {"notes": ["The zone's boundary is listed only where a wave doubles the cell. The softest mode there has 87% of its kinetic energy on Ag and 13% on S, and moves the atoms mostly perpendicular to c. Ag moves furthest.", "The remaining notes are on the crystal's structure and ground state.", "The crystal lies 15 meV per atom above another structure of this formula, one from the Materials Project in space group Pna2_1."]}, "run_times": {"this_property": ["r²SCAN single point (8 atoms, 288 k-points): 13 s on 4 vCPUs (AMD EPYC).", "r²SCAN single point, 34 runs: from 7 s (8 atoms, 288 k-points) to 53 s (16 atoms, 144 k-points) on 16 vCPUs, summing to 13 min.", "r²SCAN DFPT permittivity and Born charges with their ground state (8 atoms, 147 k-points, further k-points of its own for the field's response): 29 s on 16 vCPUs (AMD EPYC).", "phonopy, phonon spectrum and thermal properties from given force constants (8 atoms): 2 s on 4 vCPUs (AMD EPYC).", "phonopy, phonon density of states from given force constants (8 atoms): 2 s on 4 vCPUs (AMD EPYC).", "phonopy, phonon dispersion from given force constants (8 atoms): 2 s on 4 vCPUs (AMD EPYC).", "Together these used 3.5 vCPU-hours."]}}